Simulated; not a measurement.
{"formula": "Cs2MnBr4Cl2", "space_group": "I4/mmm", "property": "electric field gradients and quadrupole couplings", "method": {"name": "r²SCAN+U+rVV10 (U = 1.7 eV on Mn)", "program": "dft", "known_error": "In our tests on 74 crystals, none a known magnet or with a U, 83 quadrupole couplings lay typically 10% from the measured ones, but small ones can be far off, and in four salts with nearly degenerate d orbitals Fe's Mössbauer splittings were mostly 1.6 to 3 times too large."}, "notes": ["The gradients are for atoms at rest. Vzz is the tensor's principal value of largest size. A coupling is the size of eQVzz/h, for the isotope's tabulated quadrupole moment Q (Stone, IAEA, INDC(NDS)-0833, 2021).", "The gradients are those of the magnetic state, whose order, uneven filling of the orbitals or slight distortion can give a site a gradient or an asymmetry that the structure's symmetry forbids. Where it makes a site's atoms differ, the largest is given. An NQR line leaves out the hyperfine field of that order, which would split it.", "The remaining notes are on the crystal's structure and ground state.", "In our tests on five chlorides and bromides, the gap in r²SCAN with a U was up to 1.5 eV too narrow.", "r²SCAN+U+rVV10 can choose the wrong magnetic order, or give one to a crystal that really has none."], "caution": "The crystal's structure or ground state is in some doubt; see the notes after the results.", "values": {"sites": {"Cs": {"Vzz_1e21_V_per_m2": -1.12, "asymmetry": 0.01, "isotope": "133Cs", "quadrupole_coupling_size_MHz": 0.093, "highest_NQR_line_MHz": 0.02}, "Mn": {"Vzz_1e21_V_per_m2": -0.89, "asymmetry": 0.0, "isotope": "55Mn", "quadrupole_coupling_size_MHz": 7.14, "highest_NQR_line_MHz": 2.14}, "Br": {"Vzz_1e21_V_per_m2": 43.0, "asymmetry": 0.01, "isotope": "79Br", "quadrupole_coupling_size_MHz": 321, "highest_NQR_line_MHz": 161}, "Cl": {"Vzz_1e21_V_per_m2": 18.9, "asymmetry": 0.0, "Vzz_axis": "along c (towards a neighbouring Mn)", "isotope": "35Cl", "quadrupole_coupling_size_MHz": 37.4, "highest_NQR_line_MHz": 18.7}}}, "structure": {"cell": {"a": 7.298, "c": 10.611}, "sites": [["Cs", "4d", 0, 0.5, 0.25], ["Mn", "2a", 0, 0, 0], ["Br", "8h", 0.241, 0.241, 0], ["Cl", "4e", 0, 0, 0.2166]], "relaxed_in": "r²SCAN+U+rVV10 (U = 1.7 eV on Mn)", "starting_structure": "a calculated one from the Alexandria database"}, "ground_state": {"method": "r²SCAN+U+rVV10", "program": "dft", "energy_above_hull_meV_per_atom": 46, "magnetic_order": "antiferromagnetic"}, "notes_on_the_results": {"notes": ["By Löwdin's projections, Cl's p orbital along the axis of Vzz holds 1.62 electrons, and the two across it 1.89 each on average. These counts move charge from anions to cations, so they compare only between sites with like neighbours, and to about 0.03 electron. In our tests such counts followed large changes of a gradient, but not always those of about 10%.", "The remaining notes are on the crystal's structure and ground state.", "The electrons with a U may settle in several states, and this is the lowest that a search found in this cell."]}, "run_times": {"this_property": ["r²SCAN+U+rVV10 single point with electric field gradients (18 atoms, 216 k-points, spin-polarised): 58 s on 16 vCPUs (Intel Xeon).", "r²SCAN+U+rVV10 single point (18 atoms, 216 k-points, spin-polarised): 33 s on 16 vCPUs (AMD EPYC).", "Together these used 24 vCPU-minutes."]}}